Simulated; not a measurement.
{"material": "KNbO₃/K₀.₅Ag₀.₅SbO₃ on SrTiO₃(001)", "family": "junctions of perovskite oxides", "design": {"substrate": "SrTiO3", "face": "001", "first": "KNbO3", "second": "K0.5Ag0.5SbO3"}, "junction": "KNbO₃/K₀.₅Ag₀.₅SbO₃ on SrTiO₃(001)", "structure": "perovskite", "substrate": "SrTiO₃", "face": "(001)", "method": {"program": "dft", "version": "0.2.0 for most permittivities and relaxations of superlattices", "settings": "PAW at 520 eV. Each layer is relaxed in r²SCAN as a strained bulk crystal. Its band edges are those of a dielectric-dependent hybrid, which is PBE0 with its share of exact exchange set once to the inverse of the layer's electronic permittivity in r²SCAN. r²SCAN adds the shifts from a finer k-mesh and from spin–orbit coupling. The potentials at the atoms of an r²SCAN superlattice line up the two layers, whose middles are held while the interfaces relax, and the barriers are the mean of its two interfaces'."}, "check_against_measurements": {"summary": "The barrier for holes was compared with five measured junctions (Schafranek et al., 2011; Treske et al., 2015; Baniecki et al., 2017; Kim et al., 2019; Hoffmann et al., 2026), which are too few for a verdict. Two of the five are photoemission values that their authors think 0.3 and 0.4 eV too small, and two more junctions were left out since laboratories disagree. Its mean error was 0.58 eV in a value, more than the measured values' mean size of 0.34 eV, and 0.43 eV in a change between two junctions, which beats predicting no change (0.73 eV) only through one of the five. Two barriers calculated as 1.1 eV were measured as 0.16 and 0.30 eV, and one calculated as −0.54 eV as 0.15 eV. HSE06, which hadn't been chosen beforehand, did better on the same five, with 0.37 eV in a value and 0.16 eV in a change. The barrier for electrons did worse than predicting no change, with a mean error of 1.2 eV on six junctions, whose values were derived from valence offsets and gaps, or from tunnelling fits that their authors call underestimates (Kim et al., 2017 and 2019; Cho et al., 2021). Alloys and the gaps are unchecked.", "properties": {"barrier for holes": {"bar": "missed, with too few cases, an error in a change of 0.43 eV, against a bar of 0.35 and 0.73 for predicting no change, and an error in a value of 0.58 eV, against a bar of 0.17", "least_change_taken_as_resolved": "0.75 eV"}}, "failed": {"barrier for electrons": "an error in a change of 0.83 eV, against a bar of 0.13 and 0.27 for predicting no change"}}, "warnings": "An alloy is one small ordered cell, the interfaces are undoped, and the atoms don't vibrate. Whether a layer could be grown, or would relax its strain, separate or take another structure, is untested. Each bulk layer keeps a centre of inversion, so a ferroelectric is calculated unpolarised. The superlattice's free planes can polarise. In five junctions with a titanate, barring their moves in the plane changed the r²SCAN line-up by up to 0.05 eV. Relaxed in the DFT code's r²SCAN, eleven alloys' lattice constants lay from 0.1% below to 0.8% above the interpolated ones, so an alloy's strains can be out by that much. Two B cations in equal amounts are in rock-salt order, whose gap may be far from a random alloy's. The layers share an AO plane at one interface and a BO₂ plane at the other, and the barriers are the mean of the two. Those planes leave no charge even where the cations' valences differ, so any electron gas is left out.", "definitions": "The barrier for electrons is the second layer's conduction edge less the first's, and that for holes is the first's valence edge less the second's. Of the four methods, the last is the result, and the only one that the check against measurements speaks of. The substrate only sets the lattice in the plane. Strain is positive under tension, against a lattice that in an alloy is interpolated linearly between calculated ones.", "barriers_from_the_first_layer_into_the_second_eV": {"r²SCAN": {"electrons": -1.121, "holes": -0.648}, "HSE06": {"electrons": -1.437, "holes": -0.432}, "dielectric-dependent hybrid": {"electrons": -1.379, "holes": -0.443}, "that hybrid with spin–orbit coupling": {"electrons": -1.331, "holes": -0.488}}, "calculated_alignment": "straddling (type I)", "layers": [{"material": "KNbO₃", "is_an_ordered_model_of_an_alloy": false, "strains_along_the_cell_vectors_in_the_plane_percent": [-2.26, -2.26], "principal_strains_in_the_plane_percent": [-2.26, -2.26], "strain_along_the_growth_percent": 0.91, "mean_bonds_A": {"Nb–O": 1.974}, "mean_B_O_B_angles_degrees": {"in the plane": 179.7, "across the plane": 179.9}, "electronic_permittivity_r2scan": 5.63, "share_of_exact_exchange": 0.178, "orbitals_of_the_edges_r2scan": {"valence": {"O 2p": 0.999}, "conduction": {"Nb 4d": 1.0}}, "gap_eV": {"r²SCAN": 2.002, "HSE06": 2.894, "dielectric-dependent hybrid": 3.028, "that hybrid with spin–orbit coupling": 2.983}, "structure_before_relaxing_A": {"symbols": ["O", "O", "O", "O", "O", "O", "O", "O", "O", "O", "O", "O", "Nb", "Nb", "Nb", "Nb", "K", "K", "K", "K"], "cell": [[5.524, 0.0, 0.0], [0.0, 5.524, 0.0], [0.0, 0.0, 8.102603]], "positions": [[1.2429, 1.5191, -0.202594], [4.0049, 1.2429, 0.202594], [1.5191, 4.2811, -0.202594], [4.2811, 4.0049, 0.202594], [0.276161, 0.0, 2.025651], [2.485839, 2.762, 2.025651], [1.2429, 1.5191, 4.253895], [4.0049, 1.2429, 3.848708], [1.5191, 4.2811, 4.253895], [4.2811, 4.0049, 3.848708], [-0.276161, 0.0, 6.076952], [3.038161, 2.762, 6.076952], [0.0, 0.0, 0.0], [2.762, 2.762, 0.0], [0.0, 0.0, 4.051302], [2.762, 2.762, 4.051302], [2.762, 0.0, 2.025651], [0.0, 2.762, 2.025651], [2.762, 0.0, 6.076952], [0.0, 2.762, 6.076952]]}, "structure_after_relaxing_A": {"symbols": ["O", "O", "O", "O", "O", "O", "O", "O", "O", "O", "O", "O", "Nb", "Nb", "Nb", "Nb", "K", "K", "K", "K"], "cell": [[5.524, 0.0, 0.0], [0.0, 5.524, 0.0], [0.0, 0.0, 8.064634]], "positions": [[1.378053, 1.383935, 8.0637], [4.140053, 1.378065, 0.000934], [1.383947, 4.145935, 8.0637], [4.145947, 4.140065, 0.000934], [0.001094, 0.00026, 2.016159], [2.760906, 2.76226, 2.016159], [1.378053, 1.383935, 4.033251], [4.140053, 1.378065, 4.031383], [1.383947, 4.145935, 4.033251], [4.145947, 4.140065, 4.031383], [5.522906, -0.00026, 6.048476], [2.763094, 2.76174, 6.048476], [0.0, -0.0, 0.0], [2.762, 2.762, 0.0], [0.0, -0.0, 4.032317], [2.762, 2.762, 4.032317], [2.762119, 2.6e-05, 2.016159], [-0.000119, 2.762026, 2.016159], [2.761881, -2.6e-05, 6.048476], [0.000119, 2.761974, 6.048476]]}}, {"material": "K₀.₅Ag₀.₅SbO₃", "is_an_ordered_model_of_an_alloy": true, "strains_along_the_cell_vectors_in_the_plane_percent": [-0.72, -0.72], "principal_strains_in_the_plane_percent": [-0.72, -0.72], "strain_along_the_growth_percent": 0.68, "mean_bonds_A": {"Sb–O": 1.99}, "mean_B_O_B_angles_degrees": {"in the plane": 161.0, "across the plane": 161.2}, "electronic_permittivity_r2scan": 5.4, "share_of_exact_exchange": 0.185, "orbitals_of_the_edges_r2scan": {"valence": {"O 2p": 0.385, "Ag 4d": 0.606}, "conduction": {"O 2s": 0.141, "O 2p": 0.477, "Sb 5s": 0.244, "K 4s": 0.026, "Ag 5s": 0.036, "Ag 4d": 0.074}}, "gap_eV": {"r²SCAN": 0.233, "HSE06": 1.025, "dielectric-dependent hybrid": 1.206, "that hybrid with spin–orbit coupling": 1.165}, "structure_before_relaxing_A": {"symbols": ["O", "O", "O", "O", "O", "O", "O", "O", "O", "O", "O", "O", "Sb", "Sb", "Sb", "Sb", "K", "Ag", "K", "Ag"], "cell": [[5.524, 0.0, 0.0], [0.0, 5.524, 0.0], [0.0, 0.0, 7.902135]], "positions": [[1.2429, 1.5191, -0.197571], [4.0049, 1.2429, 0.197571], [1.5191, 4.2811, -0.197571], [4.2811, 4.0049, 0.197571], [0.276176, 0.0, 1.975534], [2.485824, 2.762, 1.975534], [1.2429, 1.5191, 4.148638], [4.0049, 1.2429, 3.753497], [1.5191, 4.2811, 4.148638], [4.2811, 4.0049, 3.753497], [-0.276176, 0.0, 5.926601], [3.038176, 2.762, 5.926601], [0.0, 0.0, 0.0], [2.762, 2.762, 0.0], [0.0, 0.0, 3.951067], [2.762, 2.762, 3.951067], [2.762, 0.0, 1.975534], [0.0, 2.762, 1.975534], [2.762, 0.0, 5.926601], [0.0, 2.762, 5.926601]]}, "structure_after_relaxing_A": {"symbols": ["O", "O", "O", "O", "O", "O", "O", "O", "O", "O", "O", "O", "Sb", "Sb", "Sb", "Sb", "K", "Ag", "K", "Ag"], "cell": [[5.524, 0.0, 0.0], [0.0, 5.524, 0.0], [0.0, 0.0, 7.92174]], "positions": [[1.207952, 1.553933, 7.597639], [3.967414, 1.205408, 0.000105], [1.556586, 4.318592, 7.921635], [4.316048, 3.970067, 0.324101], [0.155321, 0.288521, 1.980435], [2.473607, 2.607312, 1.980435], [1.207952, 1.553933, 4.284971], [3.967414, 1.205408, 3.960765], [1.556586, 4.318592, 3.960975], [4.316048, 3.970067, 3.636769], [5.368679, -0.288521, 5.941305], [3.050393, 2.916688, 5.941305], [0.0, 0.0, -0.0], [2.762, 2.762, -0.0], [0.0, 0.0, 3.96087], [2.762, 2.762, 3.96087], [2.800369, -0.038326, 1.980435], [0.030303, 2.732114, 1.980435], [2.723631, 0.038326, 5.941305], [-0.030303, 2.791886, 5.941305]]}}], "superlattice": {"thicknesses_A": {"K₀.₅Ag₀.₅SbO₃": 21.8, "KNbO₃": 26.2}, "atoms_held": [1, 3, 6, 8, 11, 14, 17, 20, 23, 26, 29, 31, 34, 36, 39, 42, 45, 48, 51, 53, 56, 59, 63, 66, 70, 73, 76, 79, 82, 85, 89, 92, 95, 98, 102, 105, 108, 111, 115, 118], "structure_before_relaxing_A": {"symbols": ["O", "O", "O", "O", "O", "O", "O", "O", "O", "O", "O", "O", "O", "O", "O", "O", "O", "O", "O", "O", "O", "O", "O", "O", "O", "O", "O", "O", "O", "O", "O", "O", "O", "Sb", "Sb", "Sb", "Sb", "Sb", "Sb", "Sb", "Sb", "Sb", "Sb", "Sb", "K", "K", "K", "Ag", "Ag", "Ag", "K", "K", "Ag", "Ag", "Ag", "O", "O", "O", "O", "O", "O", "O", "O", "O", "O", "O", "O", "O", "O", "O", "O", "O", "O", "O", "O", "O", "O", "O", "O", "O", "O", "O", "O", "O", "O", "O", "O", "O", "O", "O", "O", "O", "O", "O", "Nb", "Nb", "Nb", "Nb", "Nb", "Nb", "Nb", "Nb", "Nb", "Nb", "Nb", "Nb", "Nb", "K", "K", "K", "K", "K", "K", "K", "K", "K", "K", "K", "K", "K"], "cell": [[5.524, 0.0, 0.0], [0.0, 5.524, 0.0], [0.0, 0.0, 47.994846]], "positions": [[1.207952, 1.553933, 47.670744], [1.207952, 1.553933, 7.597639], [1.207952, 1.553933, 15.519379], [3.967414, 1.205408, 7.921845], [3.967414, 1.205408, 15.843585], [1.556586, 4.318592, 47.99474], [1.556586, 4.318592, 7.921635], [1.556586, 4.318592, 15.843375], [4.316048, 3.970067, 8.245841], [4.316048, 3.970067, 16.167581], [0.155321, 0.288521, 1.980435], [0.155321, 0.288521, 9.902175], [0.155321, 0.288521, 17.823915], [2.473607, 2.607312, 1.980435], [2.473607, 2.607312, 9.902175], [2.473607, 2.607312, 17.823915], [1.207952, 1.553933, 4.284971], [1.207952, 1.553933, 12.206711], [1.207952, 1.553933, 20.128451], [3.967414, 1.205408, 3.960765], [3.967414, 1.205408, 11.882505], [3.967414, 1.205408, 19.804245], [1.556586, 4.318592, 3.960975], [1.556586, 4.318592, 11.882715], [1.556586, 4.318592, 19.804455], [4.316048, 3.970067, 3.636769], [4.316048, 3.970067, 11.558509], [4.316048, 3.970067, 19.480249], [5.368679, 5.235479, 5.941305], [5.368679, 5.235479, 13.863045], [3.050393, 2.916688, 5.941305], [3.050393, 2.916688, 13.863045], [3.050393, 2.916688, 21.784785], [0.0, 0.0, -0.0], [0.0, 0.0, 7.92174], [0.0, 0.0, 15.84348], [2.762, 2.762, 7.92174], [2.762, 2.762, 15.84348], [0.0, 0.0, 3.96087], [0.0, 0.0, 11.88261], [0.0, 0.0, 19.80435], [2.762, 2.762, 3.96087], [2.762, 2.762, 11.88261], [2.762, 2.762, 19.80435], [2.800369, 5.485674, 1.980435], [2.800369, 5.485674, 9.902175], [2.800369, 5.485674, 17.823915], [0.030303, 2.732114, 1.980435], [0.030303, 2.732114, 9.902175], [0.030303, 2.732114, 17.823915], [2.723631, 0.038326, 5.941305], [2.723631, 0.038326, 13.863045], [5.493697, 2.791886, 5.941305], [5.493697, 2.791886, 13.863045], [5.493697, 2.791886, 21.784785], [1.378053, 1.383935, 23.800009], [1.378053, 1.383935, 31.864643], [1.378053, 1.383935, 39.929277], [4.140053, 1.378065, 23.801877], [4.140053, 1.378065, 31.866511], [4.140053, 1.378065, 39.931145], [4.140053, 1.378065, 0.000934], [1.383947, 4.145935, 23.800009], [1.383947, 4.145935, 31.864643], [1.383947, 4.145935, 39.929277], [4.145947, 4.140065, 23.801877], [4.145947, 4.140065, 31.866511], [4.145947, 4.140065, 39.931145], [4.145947, 4.140065, 0.000934], [0.001094, 0.00026, 25.817102], [0.001094, 0.00026, 33.881736], [0.001094, 0.00026, 41.94637], [2.760906, 2.76226, 25.817102], [2.760906, 2.76226, 33.881736], [2.760906, 2.76226, 41.94637], [1.378053, 1.383935, 27.834194], [1.378053, 1.383935, 35.898828], [1.378053, 1.383935, 43.963462], [4.140053, 1.378065, 27.832326], [4.140053, 1.378065, 35.89696], [4.140053, 1.378065, 43.961594], [1.383947, 4.145935, 27.834194], [1.383947, 4.145935, 35.898828], [1.383947, 4.145935, 43.963462], [4.145947, 4.140065, 27.832326], [4.145947, 4.140065, 35.89696], [4.145947, 4.140065, 43.961594], [5.522906, 5.52374, 21.784785], [5.522906, 5.52374, 29.849419], [5.522906, 5.52374, 37.914053], [5.522906, 5.52374, 45.978687], [2.763094, 2.76174, 29.849419], [2.763094, 2.76174, 37.914053], [2.763094, 2.76174, 45.978687], [0.0, 0.0, 23.800943], [0.0, 0.0, 31.865577], [0.0, 0.0, 39.930211], [2.762, 2.762, 23.800943], [2.762, 2.762, 31.865577], [2.762, 2.762, 39.930211], [2.762, 2.762, -0.0], [0.0, 0.0, 27.83326], [0.0, 0.0, 35.897894], [0.0, 0.0, 43.962528], [2.762, 2.762, 27.83326], [2.762, 2.762, 35.897894], [2.762, 2.762, 43.962528], [2.762119, 2.6e-05, 25.817102], [2.762119, 2.6e-05, 33.881736], [2.762119, 2.6e-05, 41.94637], [5.523881, 2.762026, 25.817102], [5.523881, 2.762026, 33.881736], [5.523881, 2.762026, 41.94637], [2.761881, 5.523974, 21.784785], [2.761881, 5.523974, 29.849419], [2.761881, 5.523974, 37.914053], [2.761881, 5.523974, 45.978687], [0.000119, 2.761974, 29.849419], [0.000119, 2.761974, 37.914053], [0.000119, 2.761974, 45.978687]]}, "structure_after_relaxing_A": {"symbols": ["O", "O", "O", "O", "O", "O", "O", "O", "O", "O", "O", "O", "O", "O", "O", "O", "O", "O", "O", "O", "O", "O", "O", "O", "O", "O", "O", "O", "O", "O", "O", "O", "O", "Sb", "Sb", "Sb", "Sb", "Sb", "Sb", "Sb", "Sb", "Sb", "Sb", "Sb", "K", "K", "K", "Ag", "Ag", "Ag", "K", "K", "Ag", "Ag", "Ag", "O", "O", "O", "O", "O", "O", "O", "O", "O", "O", "O", "O", "O", "O", "O", "O", "O", "O", "O", "O", "O", "O", "O", "O", "O", "O", "O", "O", "O", "O", "O", "O", "O", "O", "O", "O", "O", "O", "O", "Nb", "Nb", "Nb", "Nb", "Nb", "Nb", "Nb", "Nb", "Nb", "Nb", "Nb", "Nb", "Nb", "K", "K", "K", "K", "K", "K", "K", "K", "K", "K", "K", "K", "K"], "cell": [[5.524, 0.0, 0.0], [0.0, 5.524, 0.0], [0.0, 0.0, 47.994846]], "positions": [[1.394046, 1.373504, 47.8681], [1.207952, 1.553933, 7.597639], [1.205167, 1.556184, 15.525099], [3.967414, 1.205408, 7.921845], [3.963773, 1.200766, 15.845095], [1.395309, 4.154786, 47.979036], [1.556586, 4.318592, 7.921635], [1.560508, 4.321446, 15.845326], [4.316048, 3.970067, 8.245841], [4.320835, 3.964496, 16.169198], [0.10657, 0.221592, 1.975437], [0.155321, 0.288521, 9.902175], [0.144801, 0.277866, 17.827919], [2.618518, 2.667004, 1.992901], [2.473607, 2.607312, 9.902175], [2.483984, 2.614546, 17.828468], [1.192944, 1.57031, 4.235908], [1.207952, 1.553933, 12.206711], [1.176323, 1.583464, 20.106671], [3.954765, 1.185496, 3.960053], [3.967414, 1.205408, 11.882505], [3.943585, 1.186875, 19.830026], [1.576447, 4.333864, 3.938587], [1.556586, 4.318592, 11.882715], [1.573355, 4.341014, 19.825885], [4.346725, 3.94682, 3.658928], [4.316048, 3.970067, 11.558509], [4.337139, 3.946885, 19.54414], [5.379325, 5.240881, 5.940487], [5.368679, 5.235479, 13.863045], [3.041983, 2.914397, 5.942163], [3.050393, 2.916688, 13.863045], [2.918127, 2.857249, 21.791767], [0.008171, 0.001289, -0.023197], [0.0, 0.0, 7.92174], [-2.2e-05, -0.001061, 15.845665], [2.762, 2.762, 7.92174], [2.762466, 2.761299, 15.846069], [0.000233, -0.002979, 3.956568], [0.0, 0.0, 11.88261], [0.000468, 0.003055, 19.810003], [2.769559, 2.76403, 3.96652], [2.762, 2.762, 11.88261], [2.756431, 2.760008, 19.811924], [2.792711, 5.503168, 1.928031], [2.800369, 5.485674, 9.902175], [2.804468, 5.479552, 17.834183], [0.027509, 2.737025, 1.966493], [0.030303, 2.732114, 9.902175], [0.028396, 2.7331, 17.830663], [2.719244, 0.04132, 5.938418], [2.723631, 0.038326, 13.863045], [5.499003, 2.791068, 5.941317], [5.493697, 2.791886, 13.863045], [5.491956, 2.7766, 21.822762], [1.333191, 1.44151, 23.713325], [1.378053, 1.383935, 31.864643], [1.409133, 1.350479, 39.925941], [4.137179, 1.394193, 23.820945], [4.140053, 1.378065, 31.866511], [4.157656, 1.371329, 39.930719], [4.142565, 1.375762, -0.035647], [1.413269, 4.195541, 23.832293], [1.383947, 4.145935, 31.864643], [1.390387, 4.135756, 39.930417], [4.121062, 4.174984, 23.913075], [4.145947, 4.140065, 31.866511], [4.173812, 4.118206, 39.935591], [4.169244, 4.126913, 0.077314], [0.027324, 0.026311, 25.812458], [0.001094, 0.00026, 33.881736], [0.007114, 0.00668, 41.96093], [2.731363, 2.725527, 25.808764], [2.760906, 2.76226, 33.881736], [2.757054, 2.75271, 41.935787], [1.397391, 1.346965, 27.852632], [1.378053, 1.383935, 35.898828], [1.353883, 1.399574, 43.980009], [4.130435, 1.350529, 27.831808], [4.140053, 1.378065, 35.89696], [4.11647, 1.373293, 43.959887], [1.367821, 4.112437, 27.82994], [1.383947, 4.145935, 35.898828], [1.357854, 4.131703, 43.953792], [4.158503, 4.107297, 27.807408], [4.145947, 4.140065, 35.89696], [4.112932, 4.159811, 43.932595], [5.43029, 5.363956, 21.790243], [5.517658, 5.514494, 29.847734], [5.522906, 5.52374, 37.914053], [5.493776, 5.48911, 45.975308], [2.766095, 2.763125, 29.846026], [2.763094, 2.76174, 37.914053], [2.78729, 2.797644, 45.976035], [-0.019895, -0.056972, 23.798664], [0.0, 0.0, 31.865577], [-0.025779, 0.026619, 39.917245], [2.755357, 2.723437, 23.798362], [2.762, 2.762, 31.865577], [2.734983, 2.788032, 39.945872], [2.755481, 2.747072, 0.001226], [-0.007757, 0.041775, 27.828276], [0.0, 0.0, 35.897894], [0.046094, -0.006792, 43.94886], [2.751144, 2.800207, 27.830587], [2.762, 2.762, 35.897894], [2.810324, 2.758717, 43.97962], [2.754135, -0.001412, 25.824559], [2.762119, 2.6e-05, 33.881736], [2.767074, 0.003467, 41.945165], [5.518206, 2.757994, 25.810266], [5.523881, 2.762026, 33.881736], [5.528206, 2.765681, 41.946629], [2.73052, 5.54345, 21.85759], [2.759221, 5.529051, 29.849899], [2.761881, 5.523974, 37.914053], [2.772211, 5.520028, 45.960808], [-0.002107, 2.767503, 29.848596], [0.000119, 2.761974, 37.914053], [0.009478, 2.760714, 45.971746]]}}, "run_times": ["r²SCAN relaxation of a strained layer in the DFT code, 4 runs (20 atoms): 18 to 49 s each on 16 vCPUs (AMD EPYC, Intel Xeon).", "r²SCAN bands and permittivity of a strained layer in the DFT code, 2 runs (20 atoms): 104 to 135 s each on 16 vCPUs (Intel Xeon).", "r²SCAN, HSE06, dielectric-dependent hybrid and spin–orbit levels of a strained layer in the DFT code, 2 runs (20 atoms): 104 to 182 s each on 16 vCPUs (AMD EPYC, Intel Xeon).", "r²SCAN relaxation of the superlattice (120 atoms): 484 s on 16 vCPUs (Intel Xeon)."]}